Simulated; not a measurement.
{"formula": "CuIn2GeO6", "space_group": "P1", "property": "altermagnetism and spin splitting", "method": {"name": "r²SCAN+U (U = 3 eV on Cu)", "program": "dft", "known_error": "Its classing of a given order agreed with a second analysis for all 137 antiferromagnets in our tests, so it is as sure as the calculated order and structure."}, "notes": ["The remaining notes are on the crystal's structure and ground state.", "In our tests on ten oxides and oxychlorides of divalent Cu, the gap in r²SCAN with a U missed measured ones by 0.4 eV on average, and was from 1.0 too narrow to 0.4 too wide.", "r²SCAN+U can choose the wrong magnetic order, or give one to a crystal that really has none."], "values": {"is_altermagnet": false, "largest_spin_moment_within_a_sphere_μB": 0.72}, "structure": {"cell": {"a": 5.149, "b": 5.296, "c": 5.415, "alpha": 62.66, "beta": 89.82, "gamma": 61.66}, "sites": [["Cu", "1a", 0, 0, 0], ["In", "1a", 0.2155, 0.5556, 0.6475], ["In", "1a", 0.7306, 0.5435, 0.1621], ["Ge", "1a", 0.5088, 0.9765, 0.5246], ["O", "1a", 0.1525, 0.0699, 0.3098], ["O", "1a", 0.2992, 0.0693, 0.8022], ["O", "1a", 0.4226, 0.4089, 0.3389], ["O", "1a", 0.6125, 0.527, 0.7816], ["O", "1a", 0.7796, 0.8286, 0.3127], ["O", "1a", 0.8833, 0.8161, 0.8081]], "relaxed_in": "r²SCAN+U (U = 3 eV on Cu)", "starting_structure": "a calculated one from the Alexandria database"}, "ground_state": {"method": "r²SCAN+U", "program": "dft", "energy_above_hull_meV_per_atom": 66, "magnetic_order": "antiferromagnetic"}, "notes_on_the_results": {"notes": ["In the calculated order, spins are parallel out to 5.15 Å, and opposed in all of the Cu–Cu pairs at 5.30 Å and in all at 5.35 Å. The real crystal's pattern can be another.", "It isn't an altermagnet, since a translation takes one spin's atoms to the other's, which makes the two spins' bands the same at every k-point. None of the orders that were searched is one."]}}